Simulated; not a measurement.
{"formula": "BaSnS3", "space_group": "Cmcm", "property": "effective masses", "method": {"name": "r²SCAN+rVV10 without spin–orbit coupling or phonons, as the bare bands' conductivity masses, averaged over each edge's carriers at 300 K", "program": "The DFT code and BoltzTraP2 26.3.1"}, "notes": ["A carrier's mass is the harmonic mean over directions.", "The distance to the next band is the least at one k-point, among the states within 0.1 eV of the edge."], "caution": "Some of these results are doubtful; see the notes after them.", "structure": {"cell": {"a": 3.867, "b": 12.964, "c": 9.737}, "sites": [["Ba", "4c", 0, 0.2484, 0.25], ["Sn", "4a", 0, 0, 0], ["S", "4c", 0, 0.9379, 0.25], ["S", "8f", 0, 0.368, 0.539]], "relaxed_in": "r²SCAN+rVV10", "starting_structure": "a calculated one from the Alexandria database"}, "values": {"electron_mass_mₑ": 0.22, "electron_masses_by_direction_mₑ": {"along a": 0.16, "along b": 0.23, "along c": 0.3}, "electron_density_of_states_mass_mₑ": 0.2, "effective_density_of_conduction_states_at_300_K_per_cm3": 2.3e+18, "conduction_bottom_at": "Γ", "distance_to_the_next_conduction_band_eV": 1.65, "hole_mass_mₑ": 1.0, "hole_masses_by_direction_mₑ": {"along a": 0.48, "along c": 1.8, "along b": 3.1}, "hole_density_of_states_mass_mₑ": 1.3, "effective_density_of_valence_states_at_300_K_per_cm3": 3.7e+19, "valence_top_at": "Γ", "distance_to_the_next_valence_band_eV": 0.26}, "ground_state": {"method": "r²SCAN+rVV10", "program": "dft", "energy_above_hull_meV_per_atom": 80, "magnetic_order": "none"}, "notes_on_the_results": {"notes": ["The gap of these bands, 0.36 eV, is well under HSE06's with spin–orbit coupling, 0.84, so a light band's mass is probably too light.", "The remaining notes are on the crystal's structure and ground state.", "The crystal lies 80 meV per atom above another structure of this formula, one from the Materials Project in space group Pnma.", "In r²SCAN+rVV10, a gap as narrow as this crystal's is often half the real one, or less."], "on_the_method": {"known_error": "These bands' gap is far from HSE06's, which our tests don't cover, and a light band's mass can then be off by a factor of two or more."}}, "run_times": {"this_property": ["r²SCAN+rVV10 single point with band energies, 6 runs (10 atoms, 96 k-points): from 4 s (bands at 66 k-points) to 13 s (bands at 235 k-points) on 16 vCPUs, summing to 44 s.", "BoltzTraP2, band interpolation and Boltzmann transport (10 atoms, 4 bands, 493 irreducible k-points): 15 s on 4 vCPUs (AMD EPYC).", "Together these used 13 vCPU-minutes."]}}